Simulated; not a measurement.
{"formula": "Ca3Cu3(PO4)4", "space_group": "P2_1/c", "property": "relaxed structure and formation energy", "method": {"name": "r²SCAN", "program": "dft", "known_error": "On oxides and halides in our tests, it missed measured formation enthalpies by 0.07 eV per atom and volumes by 1% on average. Its competing phases and elements may have used one too. Put on one zero, their energies agreed within 0.13 meV per atom in nine of ten, but about one magnetic run in fifty ended in another state."}, "notes": ["A learned potential took the relaxation's first steps, and DFT finished it. No distortion of lower symmetry was looked for, except any that an order of spins or orbitals brings, so the crystal may be unstable against one.", "The hull is built from a list of measured and predicted phases of these elements, in the same method. Most of those were relaxed by a learned potential and then loosely by DFT, which in a few left the potential's cell as it was.", "In our tests the cohesive energies of 22 transition metals missed by 0.4 eV per atom on average, and a compound carries its elements' errors in proportion.", "A label such as Ca1 counts that element's sites, in the structure's order.", "The formation energy is relative to fcc Ca, fcc Cu, black P (measured enthalpies usually start from red P or else from white P, which lies higher) and O₂ molecules.", "Our list of phases has no other structure of this formula, so none was compared.", "r²SCAN can choose the wrong magnetic order, or give one to a crystal that really has none."], "caution": "Some of these results are doubtful; see the notes after them.", "structure": {"cell": {"a": 8.914, "b": 4.893, "c": 16.543, "beta": 118.17}, "sites": [["Ca", "2a", 0, 0, 0], ["Ca", "4e", 0.3039, 0.0366, 0.2653], ["Cu", "2d", 0.5, 0, 0.5], ["Cu", "4e", 0.2049, 0.5288, 0.3803], ["P", "4e", 0.0359, 0.5167, 0.16], ["P", "4e", 0.4375, 0.51, 0.5938], ["O", "4e", 0.0327, 0.6717, 0.6433], ["O", "4e", 0.0925, 0.1435, 0.601], ["O", "4e", 0.1399, 0.5728, 0.8518], ["O", "4e", 0.1767, 0.0364, 0.7608], ["O", "4e", 0.2641, 0.5569, 0.5089], ["O", "4e", 0.4276, 0.1911, 0.9183], ["O", "4e", 0.4364, 0.599, 0.6808], ["O", "4e", 0.5025, 0.7098, 0.8998]], "relaxed_in": "r²SCAN", "before_relaxation": {"source": "a measured one from the Crystallography Open Database", "space_group": "P2_1/c", "cell": {"a": 8.917, "b": 4.899, "c": 16.623, "beta": 118.61}, "sites": [["Ca", "2a", 0, 0, 0], ["Ca", "4e", 0.3046, 0.0379, 0.2645], ["Cu", "2d", 0.5, 0, 0.5], ["Cu", "4e", 0.2033, 0.5246, 0.3801], ["P", "4e", 0.0346, 0.5148, 0.1594], ["P", "4e", 0.438, 0.5083, 0.5939], ["O", "4e", 0.0316, 0.6733, 0.6429], ["O", "4e", 0.0922, 0.1449, 0.6017], ["O", "4e", 0.1426, 0.5725, 0.8543], ["O", "4e", 0.1731, 0.038, 0.7601], ["O", "4e", 0.2643, 0.5496, 0.5087], ["O", "4e", 0.4287, 0.1926, 0.9176], ["O", "4e", 0.4364, 0.5946, 0.6799], ["O", "4e", 0.4991, 0.7117, 0.8999]]}}, "values": {"formation_energy_eV_per_atom": -2.422, "energy_above_hull_meV_per_atom": 0, "cohesive_energy_eV_per_atom": 5.38, "band_gap_eV": 1.39, "gap_is_direct": false, "least_direct_gap_eV": 1.47, "density_g_per_cm3": 3.61, "volume_Å3_per_atom": 12.23, "magnetic_order": "ferrimagnetic", "kind_of_order_is_decided_in_this_method": false, "net_moment_μB_per_formula_unit": 1.0, "dimensions_of_bonding": 3, "is_polar": false, "nearest_neighbours_Å": {"P–O": 1.51, "Cu–O": 1.9, "Ca–O": 2.28}, "neighbours": {"Ca1": "6 O (2 at 2.28, 2 at 2.31 and 2 at 2.40 Å) [CaO₆ octahedron, angles 73 to 107°]", "Ca2": "9 O at 2.31 to 3.01 Å", "Cu1": "4 O (2 at 1.92 and 2 at 1.96 Å) [CuO₄ square]", "Cu2": "5 O at 1.90 to 2.20 Å [distorted CuO₅ trigonal bipyramid; 1 more O at 2.82 Å]", "P1 and P2": "4 O at 1.51 to 1.58 Å", "O1": "1 P at 1.55 Å, 1 Cu at 2.20 Å and 2 Ca at 2.40 and 2.52 Å", "O2 and O7": "1 P at 1.51 Å and 2 Ca (1 at 2.28 to 2.31 and 1 at 2.72 to 2.92 Å)", "O3, O5 and O8": "1 P at 1.54 to 1.55 Å, 1 Cu at 1.94 to 2.02 Å (P–O–Cu 118 to 129°) and 1 Ca at 2.31 to 2.54 Å", "O4": "1 P at 1.56 Å, 1 Cu at 1.90 Å (P–O–Cu 137°) and 2 Ca at 2.36 and 3.01 Å", "O6": "1 P at 1.58 Å, 2 Cu at 1.92 and 2.08 Å and 1 Ca at 2.60 Å"}, "shortest_distances_of_other_pairs_Å": {"Ca–P": 3.21, "Ca–Cu": 3.27, "Cu–Cu": 3.35, "Ca–Ca": 3.93}, "lowest_mixture_of_other_formulas": [{"formula": "Ca2P2O7", "space_group": "P4_1", "share_of_atoms": 0.423, "formation_energy_eV_per_atom": -3.003}, {"formula": "CaCuP2O7", "space_group": "P2_1/c", "share_of_atoms": 0.423, "formation_energy_eV_per_atom": -2.419, "structure_is_from": "the Materials Project"}, {"formula": "CuO", "space_group": "C2/c", "share_of_atoms": 0.154, "formation_energy_eV_per_atom": -0.771, "structure_is_from": "the Materials Project"}], "energy_above_that_mixture_meV_per_atom": -10}, "measured": ["Measured at an unlisted temperature: a = 8.917 Å, b = 4.899 Å, c = 16.623 Å and β = 118.61° (Anderson et al., Journal of Solid State Chemistry 39, 29, 1981; COD 1527079). The relaxed volume is 0.2% smaller. In the measured cell, the relaxed fractional coordinates put every atom within 0.04 Å of its measured place.", "Measured: volume 12.26 Å³/atom (diffraction)."], "notes_on_the_results": {"notes": ["Through its 6 O, Ca1 shares edges with 2 Ca and 2 Cu, and corners with 6 P. Through its 9 O, Ca2 shares edges with 1 Ca, 3 Cu and 3 P, and corners with 4 Ca, 1 Cu and 3 P. Through its 4 O, Cu1 shares edges with 2 Ca, and corners with 2 Cu (Cu–O–Cu 125°) and 4 P. Through its 5 O, Cu2 shares edges with 3 Ca, and corners with 1 Ca, 1 Cu (Cu–O–Cu 125°) and 5 P. Through its 4 O, P1 shares edges with 2 Ca, and corners with 3 Ca and 3 Cu. Through its 4 O, P2 shares an edge with 1 Ca, and corners with 3 Ca and 4 Cu.", "The relaxed crystal is itself among the listed phases, one from the Materials Project, and the Materials Project or the COD lists a sample in its space group.", "The magnetic order is undecided, since the lowest states are too close to rank with confidence.", "The band gap is indirect, from the zone-boundary point k = (0, 0.5, 0.5) to the zone-boundary point k = (0.5, 0, 0). Both edges of the gap belong to the minority spin. The least direct gap within one spin lies at the zone-boundary point k = (0, 0.5, 0). Here k is in the reciprocal axes of the conventional cell.", "Without a U, the gap in r²SCAN of a compound with moments on an open d shell can be several times too narrow."]}, "run_times": {"relaxation_and_ground_state": ["The learned potential PET-MAD, first guess at the structure, which DFT may not use (52 atoms): 18 s on 4 vCPUs (Intel Xeon).", "r²SCAN single point, 28 runs: from 11 s (52 atoms, 16 k-points, light settings) to 88 s (104 atoms, 40 k-points, spin-polarised) on 16 vCPUs (AMD EPYC), summing to 14 min.", "r²SCAN relaxation, 3 runs (spin-polarised): from 36 s (52 atoms, 16 k-points, 5 steps) to 1.8 min (104 atoms, 15 k-points, 5 steps) on 16 vCPUs (AMD EPYC), summing to 3.1 min.", "r²SCAN single point with band energies, 2 runs (52 atoms, 80 k-points, spin-polarised): 1.8 min (bands at 38 k-points) and 2.2 min (bands at 56 k-points) on 16 vCPUs (AMD EPYC).", "Together these used 5.7 vCPU-hours."]}}